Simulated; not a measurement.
{"material": "amorphous P₀.₅Sc₀.₅O₁.₇₁N₀.₁₉ on 4H-SiC", "family": "amorphous insulators on GaN and silicon carbide", "design": {"channel": "4H-SiC", "host": "P", "guest": "Sc", "share": 0.5, "nitrogen": 0.1}, "what": "one periodic stack of amorphous P₀.₅Sc₀.₅O₁.₇₁N₀.₁₉ and 4H-SiC(0001), with two interfaces", "formula": "Sc18C120H24N8O72P18Si120", "method": "Quenched from the melt with the learned potential PET-MAD, and partly relaxed in r²SCAN with the channel's inner planes held. The barriers use this stack's line-up, HSE06 edges for the channel, and dielectric-dependent PBE0 edges for the vibrating glass. The channel is two mirrored halves, whose backs are capped with hydrogen and face each other across a gap.", "check_against_measurements": {"summary": "Barriers for holes were compared with 18 photoemission values from three groups, mostly of simple oxides on GaN. A change of insulator within one group's values was 0.63 eV off, against 1.03 eV for predicting no change, but among the metal oxides alone it was hardly better than predicting no change. Barriers for electrons failed the same check (1.6 eV off, no better than no change), and oxynitrides, the interface's own dipole and the other properties are unchecked.", "properties": {"barrier for holes": {"bar": "missed, with an error in a change of 0.63 eV, where 0.5 was allowed and predicting no change gives 1.03", "least_change_taken_as_resolved": "0.65 eV"}}, "failed": {"barrier for electrons": "an error in a change of 1.63 eV, against a bar of 0.50 and 1.60 for predicting no change"}}, "known_limit": "Against 12 measured cases on GaN and SiC, ten of this method's conduction edges were within about 0.8 eV, as often high as low. MgO's was about 3 eV too low, and that of an oxide of Al and Ti 1.5 eV too high. So a change in the barrier for electrons between insulators was no better than predicting none.", "caveats": ["By our own rule, a cell is partly crystallised if its cations' strongest Bragg peak is over half a perfect crystal's. Glassy ones have 0.15 to 0.4 of it, and some lie between.", "The hybrid's gaps of these glasses can miss those of real films by about 2 eV either way. Silica's is 9.9 eV against a measured 8.9 (Afanas'ev and Stesmans, 2000), and MgO's barriers on GaN are 2.3 eV for holes and 0.1 for electrons, against a measured 1.2 and 2.8 (Supardan and colleagues, 2019)."], "quench_ps": 13.8, "partly_crystallised": false, "strongest_bragg_peak_of_the_cations": 0.199, "barriers_ev": {"electrons": 1.501, "holes": 2.569}, "r2scan_gap_at_one_k_point_ev": 2.153, "largest_force_left_ev_angstrom": 0.058, "structure_from_learned_potential": {"lattice_angstrom": [[9.228, 5.328, 0.0], [-9.228, 5.328, 0.0], [0.0, 0.0, 46.214]], "sites_fractional": [["Si", 0.0046, 0.5021, 0.5942], ["Si", 0.1724, 0.8364, 0.5918], ["Si", 0.0031, 0.9984, 0.594], ["Si", 0.1696, 0.3322, 0.5907], ["Si", 0.3356, 0.6631, 0.5901], ["Si", 0.3383, 0.1683, 0.5935], ["Si", 0.5024, 0.5001, 0.5909], ["Si", 0.6742, 0.8344, 0.5949], ["Si", 0.5026, 0.003, 0.5921], ["Si", 0.6736, 0.3368, 0.5949], ["Si", 0.8364, 0.6663, 0.5929], ["Si", 0.8338, 0.1649, 0.5939], ["C", 0.1701, 0.6664, 0.5792], ["C", 0.3369, 0.0023, 0.5787], ["C", 0.1691, 0.1657, 0.5799], ["C", 0.3355, 0.4985, 0.5774], ["C", 0.5039, 0.8331, 0.5807], ["C", 0.5052, 0.3354, 0.5797], ["C", 0.6687, 0.6675, 0.5797], ["C", 0.8366, 0.0003, 0.58], ["C", 0.67, 0.1682, 0.5793], ["C", 0.8388, 0.501, 0.5799], ["C", 0.0035, 0.8335, 0.5792], ["C", 0.0017, 0.3334, 0.5804], ["Si", 0.1665, 0.6663, 0.5382], ["Si", 0.334, 0.0008, 0.5382], ["Si", 0.1668, 0.166, 0.5386], ["Si", 0.3336, 0.4996, 0.5372], ["Si", 0.5012, 0.8336, 0.5387], ["Si", 0.5013, 0.3336, 0.5387], ["Si", 0.6672, 0.6672, 0.5386], ["Si", 0.8336, 0.9999, 0.539], ["Si", 0.6673, 0.1673, 0.5387], ["Si", 0.8342, 0.4999, 0.539], ["Si", 0.0004, 0.8334, 0.5386], ["Si", 0.9994, 0.3331, 0.5388], ["C", 0.1667, 0.5, 0.525], ["C", 0.3333, 0.8333, 0.525], ["C", 0.1667, 1.0, 0.525], ["C", 0.3333, 0.3333, 0.525], ["C", 0.5, 0.6667, 0.525], ["C", 0.5, 0.1667, 0.525], ["C", 0.6667, 0.5, 0.525], ["C", 0.8333, 0.8333, 0.525], ["C", 0.6667, 1.0, 0.525], ["C", 0.8333, 0.3333, 0.525], ["C", 0.0, 0.6667, 0.525], ["C", 0.0, 0.1667, 0.525], ["Si", 0.1667, 0.5, 0.484], ["Si", 0.3333, 0.8333, 0.484], ["Si", 0.1667, 1.0, 0.484], ["Si", 0.3333, 0.3333, 0.484], ["Si", 0.5, 0.6667, 0.484], ["Si", 0.5, 0.1667, 0.484], ["Si", 0.6667, 0.5, 0.484], ["Si", 0.8333, 0.8333, 0.484], ["Si", 0.6667, 1.0, 0.484], ["Si", 0.8333, 0.3333, 0.484], ["Si", 0.0, 0.6667, 0.484], ["Si", 0.0, 0.1667, 0.484], ["C", 0.1667, 0.6667, 0.4704], ["C", 0.3333, 0.0, 0.4704], ["C", 0.1667, 0.1667, 0.4704], ["C", 0.3333, 0.5, 0.4704], ["C", 0.5, 0.8333, 0.4704], ["C", 0.5, 0.3333, 0.4704], ["C", 0.6667, 0.6667, 0.4704], ["C", 0.8333, 0.0, 0.4704], ["C", 0.6667, 0.1667, 0.4704], ["C", 0.8333, 0.5, 0.4704], ["C", 0.0, 0.8333, 0.4704], ["C", 0.0, 0.3333, 0.4704], ["Si", 0.1667, 0.6667, 0.4295], ["Si", 0.3333, 0.0, 0.4295], ["Si", 0.1667, 0.1667, 0.4295], ["Si", 0.3333, 0.5, 0.4295], ["Si", 0.5, 0.8333, 0.4295], ["Si", 0.5, 0.3333, 0.4295], ["Si", 0.6667, 0.6667, 0.4295], ["Si", 0.8333, 0.0, 0.4295], ["Si", 0.6667, 0.1667, 0.4295], ["Si", 0.8333, 0.5, 0.4295], ["Si", 0.0, 0.8333, 0.4295], ["Si", 0.0, 0.3333, 0.4295], ["C", 1.0, 0.5, 0.416], ["C", 0.1667, 0.8333, 0.416], ["C", 0.0, 0.0, 0.416], ["C", 0.1667, 0.3333, 0.416], ["C", 0.3333, 0.6667, 0.416], ["C", 0.3333, 0.1667, 0.416], ["C", 0.5, 0.5, 0.416], ["C", 0.6667, 0.8333, 0.416], ["C", 0.5, 1.0, 0.416], ["C", 0.6667, 0.3333, 0.416], ["C", 0.8333, 0.6667, 0.416], ["C", 0.8333, 0.1667, 0.416], ["Si", 1.0, 0.5, 0.3751], ["Si", 0.1667, 0.8333, 0.3751], ["Si", 0.0, 0.0, 0.3751], ["Si", 0.1667, 0.3333, 0.3751], ["Si", 0.3333, 0.6667, 0.3751], ["Si", 0.3333, 0.1667, 0.3751], ["Si", 0.5, 0.5, 0.3751], ["Si", 0.6667, 0.8333, 0.3751], ["Si", 0.5, 1.0, 0.3751], ["Si", 0.6667, 0.3333, 0.3751], ["Si", 0.8333, 0.6667, 0.3751], ["Si", 0.8333, 0.1667, 0.3751], ["C", 0.1667, 0.6667, 0.3614], ["C", 0.3333, 0.0, 0.3614], ["C", 0.1667, 0.1667, 0.3614], ["C", 0.3333, 0.5, 0.3614], ["C", 0.5, 0.8333, 0.3614], ["C", 0.5, 0.3333, 0.3614], ["C", 0.6667, 0.6667, 0.3614], ["C", 0.8333, 0.0, 0.3614], ["C", 0.6667, 0.1667, 0.3614], ["C", 0.8333, 0.5, 0.3614], ["C", 0.0, 0.8333, 0.3614], ["C", 0.0, 0.3333, 0.3614], ["H", 0.1667, 0.6667, 0.3383], ["H", 0.3333, 0.0, 0.3383], ["H", 0.1667, 0.1667, 0.3383], ["H", 0.3333, 0.5, 0.3383], ["H", 0.5, 0.8333, 0.3383], ["H", 0.5, 0.3333, 0.3383], ["H", 0.6667, 0.6667, 0.3383], ["H", 0.8333, 0.0, 0.3383], ["H", 0.6667, 0.1667, 0.3383], ["H", 0.8333, 0.5, 0.3383], ["H", 0.0, 0.8333, 0.3383], ["H", 0.0, 0.3333, 0.3383], ["Si", 0.9953, 0.504, 0.9995], ["Si", 0.1628, 0.8373, 0.998], ["Si", 0.0018, 0.0079, 0.0013], ["Si", 0.1608, 0.3363, 0.9994], ["Si", 0.3302, 0.6693, 0.9962], ["Si", 0.3308, 0.17, 0.001], ["Si", 0.492, 0.4954, 0.999], ["Si", 0.6732, 0.8339, 0.9994], ["Si", 0.5022, 0.006, 0.999], ["Si", 0.6623, 0.3389, 0.0017], ["Si", 0.8294, 0.6675, 0.0023], ["Si", 0.8251, 0.1653, 0.9997], ["C", 0.1653, 0.671, 0.0123], ["C", 0.3324, 0.0008, 0.0122], ["C", 0.1667, 0.1733, 0.0144], ["C", 0.3286, 0.5024, 0.0122], ["C", 0.5028, 0.8363, 0.0106], ["C", 0.495, 0.3341, 0.0151], ["C", 0.6611, 0.6647, 0.0135], ["C", 0.8316, 0.0029, 0.0137], ["C", 0.6642, 0.17, 0.0139], ["C", 0.8311, 0.5032, 0.0147], ["C", 0.9977, 0.8364, 0.0138], ["C", 0.9933, 0.3334, 0.0124], ["Si", 0.1668, 0.6677, 0.0535], ["Si", 0.3333, 0.9996, 0.0539], ["Si", 0.1672, 0.1687, 0.0548], ["Si", 0.3322, 0.5004, 0.0536], ["Si", 0.5004, 0.8336, 0.0533], ["Si", 0.4988, 0.3335, 0.055], ["Si", 0.6652, 0.6661, 0.0545], ["Si", 0.8327, 0.0005, 0.0546], ["Si", 0.6662, 0.1669, 0.0546], ["Si", 0.8333, 0.5008, 0.055], ["Si", 0.0001, 0.8336, 0.0546], ["Si", 0.9988, 0.3332, 0.054], ["C", 0.1667, 0.5, 0.068], ["C", 0.3333, 0.8333, 0.068], ["C", 0.1667, 1.0, 0.068], ["C", 0.3333, 0.3333, 0.068], ["C", 0.5, 0.6667, 0.068], ["C", 0.5, 0.1667, 0.068], ["C", 0.6667, 0.5, 0.068], ["C", 0.8333, 0.8333, 0.068], ["C", 0.6667, 1.0, 0.068], ["C", 0.8333, 0.3333, 0.068], ["C", 0.0, 0.6667, 0.068], ["C", 0.0, 0.1667, 0.068], ["Si", 0.1667, 0.5, 0.109], ["Si", 0.3333, 0.8333, 0.109], ["Si", 0.1667, 1.0, 0.109], ["Si", 0.3333, 0.3333, 0.109], ["Si", 0.5, 0.6667, 0.109], ["Si", 0.5, 0.1667, 0.109], ["Si", 0.6667, 0.5, 0.109], ["Si", 0.8333, 0.8333, 0.109], ["Si", 0.6667, 1.0, 0.109], ["Si", 0.8333, 0.3333, 0.109], ["Si", 0.0, 0.6667, 0.109], ["Si", 0.0, 0.1667, 0.109], ["C", 0.1667, 0.6667, 0.1226], ["C", 0.3333, 0.0, 0.1226], ["C", 0.1667, 0.1667, 0.1226], ["C", 0.3333, 0.5, 0.1226], ["C", 0.5, 0.8333, 0.1226], ["C", 0.5, 0.3333, 0.1226], ["C", 0.6667, 0.6667, 0.1226], ["C", 0.8333, 0.0, 0.1226], ["C", 0.6667, 0.1667, 0.1226], ["C", 0.8333, 0.5, 0.1226], ["C", 0.0, 0.8333, 0.1226], ["C", 0.0, 0.3333, 0.1226], ["Si", 0.1667, 0.6667, 0.1635], ["Si", 0.3333, 0.0, 0.1635], ["Si", 0.1667, 0.1667, 0.1635], ["Si", 0.3333, 0.5, 0.1635], ["Si", 0.5, 0.8333, 0.1635], ["Si", 0.5, 0.3333, 0.1635], ["Si", 0.6667, 0.6667, 0.1635], ["Si", 0.8333, 0.0, 0.1635], ["Si", 0.6667, 0.1667, 0.1635], ["Si", 0.8333, 0.5, 0.1635], ["Si", 0.0, 0.8333, 0.1635], ["Si", 0.0, 0.3333, 0.1635], ["C", 1.0, 0.5, 0.177], ["C", 0.1667, 0.8333, 0.177], ["C", 0.0, 0.0, 0.177], ["C", 0.1667, 0.3333, 0.177], ["C", 0.3333, 0.6667, 0.177], ["C", 0.3333, 0.1667, 0.177], ["C", 0.5, 0.5, 0.177], ["C", 0.6667, 0.8333, 0.177], ["C", 0.5, 1.0, 0.177], ["C", 0.6667, 0.3333, 0.177], ["C", 0.8333, 0.6667, 0.177], ["C", 0.8333, 0.1667, 0.177], ["Si", 1.0, 0.5, 0.2179], ["Si", 0.1667, 0.8333, 0.2179], ["Si", 0.0, 0.0, 0.2179], ["Si", 0.1667, 0.3333, 0.2179], ["Si", 0.3333, 0.6667, 0.2179], ["Si", 0.3333, 0.1667, 0.2179], ["Si", 0.5, 0.5, 0.2179], ["Si", 0.6667, 0.8333, 0.2179], ["Si", 0.5, 1.0, 0.2179], ["Si", 0.6667, 0.3333, 0.2179], ["Si", 0.8333, 0.6667, 0.2179], ["Si", 0.8333, 0.1667, 0.2179], ["C", 0.1667, 0.6667, 0.2316], ["C", 0.3333, 0.0, 0.2316], ["C", 0.1667, 0.1667, 0.2316], ["C", 0.3333, 0.5, 0.2316], ["C", 0.5, 0.8333, 0.2316], ["C", 0.5, 0.3333, 0.2316], ["C", 0.6667, 0.6667, 0.2316], ["C", 0.8333, 0.0, 0.2316], ["C", 0.6667, 0.1667, 0.2316], ["C", 0.8333, 0.5, 0.2316], ["C", 0.0, 0.8333, 0.2316], ["C", 0.0, 0.3333, 0.2316], ["H", 0.1667, 0.6667, 0.2547], ["H", 0.3333, 0.0, 0.2547], ["H", 0.1667, 0.1667, 0.2547], ["H", 0.3333, 0.5, 0.2547], ["H", 0.5, 0.8333, 0.2547], ["H", 0.5, 0.3333, 0.2547], ["H", 0.6667, 0.6667, 0.2547], ["H", 0.8333, 0.0, 0.2547], ["H", 0.6667, 0.1667, 0.2547], ["H", 0.8333, 0.5, 0.2547], ["H", 0.0, 0.8333, 0.2547], ["H", 0.0, 0.3333, 0.2547], ["O", 0.2806, 0.764, 0.7734], ["O", 0.5056, 0.0079, 0.6278], ["O", 0.2054, 0.0781, 0.8141], ["P", 0.486, 0.299, 0.7199], ["N", 0.9807, 0.5001, 0.7007], ["O", 0.8232, 0.6705, 0.9654], ["O", 0.5685, 0.6602, 0.8173], ["O", 0.5152, 0.1286, 0.8735], ["P", 0.7893, 0.4678, 0.8339], ["O", 0.4303, 0.8078, 0.673], ["Sc", 0.4987, 0.3255, 0.9423], ["O", 0.1137, 0.2254, 0.8382], ["P", 0.6635, 0.096, 0.9421], ["O", 0.1377, 0.3367, 0.9636], ["P", 0.3321, 0.4896, 0.6398], ["O", 0.9804, 0.5107, 0.9651], ["P", 0.9084, 0.0105, 0.7735], ["O", 0.7545, 0.7945, 0.8589], ["O", 0.1492, 0.2117, 0.9189], ["Sc", 0.5084, 0.181, 0.652], ["O", 0.8285, 0.6708, 0.6276], ["N", 0.0409, 0.1733, 0.782], ["O", 0.68, 0.2269, 0.9251], ["O", 0.1224, 0.9757, 0.703], ["O", 0.1877, 0.8331, 0.6269], ["O", 0.1474, 0.8494, 0.9625], ["Sc", 0.8983, 0.8253, 0.6547], ["O", 0.3961, 0.6698, 0.7202], ["O", 0.878, 0.4991, 0.8066], ["O", 0.0807, 0.4032, 0.8091], ["O", 0.8125, 0.3749, 0.8561], ["O", 0.5813, 0.2506, 0.7359], ["Sc", 0.6677, 0.1077, 0.7418], ["P", 0.242, 0.8095, 0.8358], ["P", 0.9804, 0.8916, 0.7201], ["O", 0.2426, 0.6712, 0.8289], ["O", 0.6263, 0.4027, 0.8264], ["O", 0.4095, 0.7385, 0.9068], ["P", 0.4382, 0.2083, 0.8835], ["O", 0.1972, 0.3554, 0.6271], ["Sc", 0.3411, 0.4527, 0.7153], ["O", 0.4704, 0.9407, 0.7194], ["O", 0.8271, 0.1629, 0.6295], ["O", 0.6524, 0.3468, 0.9674], ["Sc", 0.2202, 0.1438, 0.7712], ["Sc", 0.6399, 0.9808, 0.6534], ["O", 0.3505, 0.1351, 0.9111], ["P", 0.04, 0.6704, 0.7027], ["O", 0.0946, 0.7823, 0.8233], ["Sc", 0.3114, 0.0115, 0.7188], ["O", 0.0016, 0.9881, 0.629], ["N", 0.2192, 0.7712, 0.7024], ["P", 0.37, 0.9217, 0.7813], ["P", 0.2918, 0.6451, 0.9284], ["O", 0.6657, 0.6666, 0.9229], ["N", 0.6838, 0.3373, 0.6316], ["P", 0.0055, 0.4143, 0.7285], ["Sc", 0.4645, 0.4424, 0.8294], ["P", 0.7838, 0.7636, 0.9438], ["Sc", 0.4857, 0.9194, 0.8849], ["O", 0.3253, 0.1687, 0.9654], ["Sc", 0.8373, 0.3317, 0.6553], ["O", 0.6769, 0.1528, 0.6759], ["Sc", 0.9359, 0.8349, 0.8341], ["Sc", 0.0049, 0.6623, 0.9388], ["N", 0.9989, 0.9681, 0.7503], ["O", 0.5179, 0.5775, 0.8657], ["O", 0.6863, 0.8435, 0.6305], ["O", 0.5518, 0.3661, 0.8947], ["O", 0.5257, 0.0306, 0.9625], ["O", 0.2997, 0.0004, 0.764], ["O", 0.4325, 0.1879, 0.6927], ["O", 0.289, 0.3535, 0.7987], ["O", 0.4837, 0.4754, 0.9643], ["P", 0.1242, 0.2917, 0.8064], ["O", 0.2605, 0.4813, 0.9197], ["O", 0.1315, 0.3876, 0.7215], ["O", 0.8492, 0.5467, 0.9082], ["O", 0.8313, 0.6158, 0.8489], ["O", 0.0791, 0.9974, 0.8611], ["O", 0.5449, 0.4529, 0.7085], ["O", 0.0042, 0.7103, 0.6728], ["O", 0.9254, 0.8442, 0.9263], ["O", 0.8743, 0.9112, 0.8001], ["O", 0.8557, 0.8558, 0.6994], ["O", 0.7951, 0.1417, 0.9633], ["O", 0.645, 0.9875, 0.9191], ["O", 0.0414, 0.5122, 0.7547], ["P", 0.5955, 0.7252, 0.8479], ["Sc", 0.1478, 0.0353, 0.9383], ["N", 0.3448, 0.2363, 0.8585], ["O", 0.3237, 0.627, 0.6276], ["O", 0.9924, 0.3248, 0.9175], ["O", 0.1544, 0.6449, 0.9175], ["O", 0.3507, 0.1707, 0.6281], ["Sc", 0.1833, 0.6966, 0.6525], ["P", 0.3818, 0.7875, 0.7051], ["P", 0.1285, 0.3329, 0.9299], ["O", 0.7795, 0.0106, 0.7598], ["O", 0.0203, 0.509, 0.6302], ["O", 0.3602, 0.9388, 0.8151], ["O", 0.5442, 0.8328, 0.8528], ["N", 0.3363, 0.2583, 0.7358], ["N", 0.3311, 0.6765, 0.9605], ["P", 0.1911, 0.1279, 0.8443], ["O", 0.7194, 0.8363, 0.9635], ["O", 0.5306, 0.0066, 0.7752], ["O", 0.865, 0.2701, 0.7317], ["O", 0.2817, 0.8652, 0.866], ["Sc", 0.0912, 0.5879, 0.7954], ["Sc", 0.8439, 0.3657, 0.8997], ["Sc", 0.7065, 0.589, 0.8874], ["O", 0.4731, 0.5033, 0.6274], ["O", 0.9763, 0.7332, 0.7263], ["O", 0.3252, 0.4867, 0.6718], ["O", 0.0154, 0.0292, 0.9671]]}, "structure_after_r2scan": {"lattice_angstrom": [[9.228, 5.328, 0.0], [-9.228, 5.328, 0.0], [0.0, 0.0, 46.214]], "sites_fractional": [["Si", 0.0024, 0.4995, 0.594], ["Si", 0.1671, 0.8357, 0.5927], ["Si", 0.0012, 0.9989, 0.594], ["Si", 0.1684, 0.3309, 0.5907], ["Si", 0.336, 0.662, 0.5902], ["Si", 0.3367, 0.167, 0.5939], ["Si", 0.5016, 0.4988, 0.5909], ["Si", 0.6706, 0.8336, 0.5937], ["Si", 0.5003, 0.9998, 0.5926], ["Si", 0.6717, 0.335, 0.5951], ["Si", 0.8354, 0.6672, 0.5937], ["Si", 0.8326, 0.1632, 0.5937], ["C", 0.1695, 0.6668, 0.5803], ["C", 0.3341, 0.9996, 0.5794], ["C", 0.1685, 0.1652, 0.5799], ["C", 0.3345, 0.4975, 0.5774], ["C", 0.5011, 0.8317, 0.5799], ["C", 0.5035, 0.3338, 0.5798], ["C", 0.6677, 0.666, 0.5798], ["C", 0.8355, 0.9997, 0.5796], ["C", 0.6677, 0.166, 0.5796], ["C", 0.8374, 0.5009, 0.5802], ["C", 0.0013, 0.8333, 0.5792], ["C", 0.0007, 0.3321, 0.5803], ["Si", 0.1667, 0.6668, 0.5385], ["Si", 0.3333, 0.0002, 0.5386], ["Si", 0.1667, 0.1658, 0.5387], ["Si", 0.3336, 0.4994, 0.5373], ["Si", 0.5004, 0.8334, 0.5385], ["Si", 0.5011, 0.3333, 0.5388], ["Si", 0.6673, 0.6667, 0.5387], ["Si", 0.8337, 0.9999, 0.5389], ["Si", 0.6668, 0.1667, 0.5389], ["Si", 0.8339, 0.4999, 0.5391], ["Si", 0.0001, 0.8335, 0.5386], ["Si", 0.9992, 0.3326, 0.5388], ["C", 0.1667, 0.5, 0.525], ["C", 0.3333, 0.8333, 0.525], ["C", 0.1667, 1.0, 0.525], ["C", 0.3333, 0.3333, 0.525], ["C", 0.5, 0.6667, 0.525], ["C", 0.5, 0.1667, 0.525], ["C", 0.6667, 0.5, 0.525], ["C", 0.8333, 0.8333, 0.525], ["C", 0.6667, 1.0, 0.525], ["C", 0.8333, 0.3333, 0.525], ["C", 0.0, 0.6667, 0.525], ["C", 0.0, 0.1667, 0.525], ["Si", 0.1667, 0.5, 0.484], ["Si", 0.3333, 0.8333, 0.484], ["Si", 0.1667, 1.0, 0.484], ["Si", 0.3333, 0.3333, 0.484], ["Si", 0.5, 0.6667, 0.484], ["Si", 0.5, 0.1667, 0.484], ["Si", 0.6667, 0.5, 0.484], ["Si", 0.8333, 0.8333, 0.484], ["Si", 0.6667, 1.0, 0.484], ["Si", 0.8333, 0.3333, 0.484], ["Si", 0.0, 0.6667, 0.484], ["Si", 0.0, 0.1667, 0.484], ["C", 0.1667, 0.6667, 0.4704], ["C", 0.3333, 0.0, 0.4704], ["C", 0.1667, 0.1667, 0.4704], ["C", 0.3333, 0.5, 0.4704], ["C", 0.5, 0.8333, 0.4704], ["C", 0.5, 0.3333, 0.4704], ["C", 0.6667, 0.6667, 0.4704], ["C", 0.8333, 0.0, 0.4704], ["C", 0.6667, 0.1667, 0.4704], ["C", 0.8333, 0.5, 0.4704], ["C", 0.0, 0.8333, 0.4704], ["C", 0.0, 0.3333, 0.4704], ["Si", 0.1667, 0.6667, 0.4295], ["Si", 0.3333, 0.0, 0.4295], ["Si", 0.1667, 0.1667, 0.4295], ["Si", 0.3333, 0.5, 0.4295], ["Si", 0.5, 0.8333, 0.4295], ["Si", 0.5, 0.3333, 0.4295], ["Si", 0.6667, 0.6667, 0.4295], ["Si", 0.8333, 0.0, 0.4295], ["Si", 0.6667, 0.1667, 0.4295], ["Si", 0.8333, 0.5, 0.4295], ["Si", 0.0, 0.8333, 0.4295], ["Si", 0.0, 0.3333, 0.4295], ["C", 1.0, 0.5, 0.416], ["C", 0.1667, 0.8333, 0.416], ["C", 0.0, 0.0, 0.416], ["C", 0.1667, 0.3333, 0.416], ["C", 0.3333, 0.6667, 0.416], ["C", 0.3333, 0.1667, 0.416], ["C", 0.5, 0.5, 0.416], ["C", 0.6667, 0.8333, 0.416], ["C", 0.5, 1.0, 0.416], ["C", 0.6667, 0.3333, 0.416], ["C", 0.8333, 0.6667, 0.416], ["C", 0.8333, 0.1667, 0.416], ["Si", 1.0, 0.5, 0.3751], ["Si", 0.1667, 0.8333, 0.3751], ["Si", 0.0, 0.0, 0.3751], ["Si", 0.1667, 0.3333, 0.3751], ["Si", 0.3333, 0.6667, 0.3751], ["Si", 0.3333, 0.1667, 0.3751], ["Si", 0.5, 0.5, 0.3751], ["Si", 0.6667, 0.8333, 0.3751], ["Si", 0.5, 1.0, 0.3751], ["Si", 0.6667, 0.3333, 0.3751], ["Si", 0.8333, 0.6667, 0.3751], ["Si", 0.8333, 0.1667, 0.3751], ["C", 0.1667, 0.6667, 0.3614], ["C", 0.3333, 0.0, 0.3614], ["C", 0.1667, 0.1667, 0.3614], ["C", 0.3333, 0.5, 0.3614], ["C", 0.5, 0.8333, 0.3614], ["C", 0.5, 0.3333, 0.3614], ["C", 0.6667, 0.6667, 0.3614], ["C", 0.8333, 0.0, 0.3614], ["C", 0.6667, 0.1667, 0.3614], ["C", 0.8333, 0.5, 0.3614], ["C", 0.0, 0.8333, 0.3614], ["C", 0.0, 0.3333, 0.3614], ["H", 0.1667, 0.6667, 0.3383], ["H", 0.3333, 0.0, 0.3383], ["H", 0.1667, 0.1667, 0.3383], ["H", 0.3333, 0.5, 0.3383], ["H", 0.5, 0.8333, 0.3383], ["H", 0.5, 0.3333, 0.3383], ["H", 0.6667, 0.6667, 0.3383], ["H", 0.8333, 0.0, 0.3383], ["H", 0.6667, 0.1667, 0.3383], ["H", 0.8333, 0.5, 0.3383], ["H", 0.0, 0.8333, 0.3383], ["H", 0.0, 0.3333, 0.3383], ["Si", 0.9949, 0.5008, 0.9998], ["Si", 0.1623, 0.834, 0.9985], ["Si", 0.0013, 0.0051, 0.0014], ["Si", 0.1609, 0.3333, 0.9998], ["Si", 0.3295, 0.6662, 0.9967], ["Si", 0.3304, 0.1671, 0.0012], ["Si", 0.4913, 0.4928, 0.9994], ["Si", 0.6728, 0.8307, 0.9994], ["Si", 0.5023, 0.0035, 0.9991], ["Si", 0.6616, 0.3359, 0.0014], ["Si", 0.8291, 0.6647, 0.0025], ["Si", 0.8253, 0.1625, 0.0001], ["C", 0.1649, 0.6682, 0.0125], ["C", 0.3324, 0.9983, 0.0123], ["C", 0.1664, 0.1706, 0.0145], ["C", 0.3282, 0.5, 0.0125], ["C", 0.5026, 0.8339, 0.0106], ["C", 0.4949, 0.3316, 0.0152], ["C", 0.661, 0.6623, 0.0136], ["C", 0.8313, 0.0, 0.0137], ["C", 0.6642, 0.1679, 0.0139], ["C", 0.8305, 0.5003, 0.0146], ["C", 0.9971, 0.834, 0.0138], ["C", 0.9934, 0.331, 0.0126], ["Si", 0.1666, 0.6672, 0.0536], ["Si", 0.3334, 0.9992, 0.0539], ["Si", 0.1672, 0.1682, 0.0548], ["Si", 0.3321, 0.4997, 0.0537], ["Si", 0.5007, 0.8333, 0.0533], ["Si", 0.4987, 0.333, 0.055], ["Si", 0.665, 0.6656, 0.0545], ["Si", 0.8327, 0.9999, 0.0545], ["Si", 0.6661, 0.1667, 0.0545], ["Si", 0.833, 0.5002, 0.0549], ["Si", 0.9999, 0.8332, 0.0545], ["Si", 0.9987, 0.3328, 0.0541], ["C", 0.1667, 0.5, 0.068], ["C", 0.3333, 0.8333, 0.068], ["C", 0.1667, 1.0, 0.068], ["C", 0.3333, 0.3333, 0.068], ["C", 0.5, 0.6667, 0.068], ["C", 0.5, 0.1667, 0.068], ["C", 0.6667, 0.5, 0.068], ["C", 0.8333, 0.8333, 0.068], ["C", 0.6667, 1.0, 0.068], ["C", 0.8333, 0.3333, 0.068], ["C", 0.0, 0.6667, 0.068], ["C", 0.0, 0.1667, 0.068], ["Si", 0.1667, 0.5, 0.109], ["Si", 0.3333, 0.8333, 0.109], ["Si", 0.1667, 1.0, 0.109], ["Si", 0.3333, 0.3333, 0.109], ["Si", 0.5, 0.6667, 0.109], ["Si", 0.5, 0.1667, 0.109], ["Si", 0.6667, 0.5, 0.109], ["Si", 0.8333, 0.8333, 0.109], ["Si", 0.6667, 1.0, 0.109], ["Si", 0.8333, 0.3333, 0.109], ["Si", 0.0, 0.6667, 0.109], ["Si", 0.0, 0.1667, 0.109], ["C", 0.1667, 0.6667, 0.1226], ["C", 0.3333, 0.0, 0.1226], ["C", 0.1667, 0.1667, 0.1226], ["C", 0.3333, 0.5, 0.1226], ["C", 0.5, 0.8333, 0.1226], ["C", 0.5, 0.3333, 0.1226], ["C", 0.6667, 0.6667, 0.1226], ["C", 0.8333, 0.0, 0.1226], ["C", 0.6667, 0.1667, 0.1226], ["C", 0.8333, 0.5, 0.1226], ["C", 0.0, 0.8333, 0.1226], ["C", 0.0, 0.3333, 0.1226], ["Si", 0.1667, 0.6667, 0.1635], ["Si", 0.3333, 0.0, 0.1635], ["Si", 0.1667, 0.1667, 0.1635], ["Si", 0.3333, 0.5, 0.1635], ["Si", 0.5, 0.8333, 0.1635], ["Si", 0.5, 0.3333, 0.1635], ["Si", 0.6667, 0.6667, 0.1635], ["Si", 0.8333, 0.0, 0.1635], ["Si", 0.6667, 0.1667, 0.1635], ["Si", 0.8333, 0.5, 0.1635], ["Si", 0.0, 0.8333, 0.1635], ["Si", 0.0, 0.3333, 0.1635], ["C", 1.0, 0.5, 0.177], ["C", 0.1667, 0.8333, 0.177], ["C", 0.0, 0.0, 0.177], ["C", 0.1667, 0.3333, 0.177], ["C", 0.3333, 0.6667, 0.177], ["C", 0.3333, 0.1667, 0.177], ["C", 0.5, 0.5, 0.177], ["C", 0.6667, 0.8333, 0.177], ["C", 0.5, 1.0, 0.177], ["C", 0.6667, 0.3333, 0.177], ["C", 0.8333, 0.6667, 0.177], ["C", 0.8333, 0.1667, 0.177], ["Si", 1.0, 0.5, 0.2179], ["Si", 0.1667, 0.8333, 0.2179], ["Si", 0.0, 0.0, 0.2179], ["Si", 0.1667, 0.3333, 0.2179], ["Si", 0.3333, 0.6667, 0.2179], ["Si", 0.3333, 0.1667, 0.2179], ["Si", 0.5, 0.5, 0.2179], ["Si", 0.6667, 0.8333, 0.2179], ["Si", 0.5, 1.0, 0.2179], ["Si", 0.6667, 0.3333, 0.2179], ["Si", 0.8333, 0.6667, 0.2179], ["Si", 0.8333, 0.1667, 0.2179], ["C", 0.1667, 0.6667, 0.2316], ["C", 0.3333, 0.0, 0.2316], ["C", 0.1667, 0.1667, 0.2316], ["C", 0.3333, 0.5, 0.2316], ["C", 0.5, 0.8333, 0.2316], ["C", 0.5, 0.3333, 0.2316], ["C", 0.6667, 0.6667, 0.2316], ["C", 0.8333, 0.0, 0.2316], ["C", 0.6667, 0.1667, 0.2316], ["C", 0.8333, 0.5, 0.2316], ["C", 0.0, 0.8333, 0.2316], ["C", 0.0, 0.3333, 0.2316], ["H", 0.1667, 0.6667, 0.2547], ["H", 0.3333, 0.0, 0.2547], ["H", 0.1667, 0.1667, 0.2547], ["H", 0.3333, 0.5, 0.2547], ["H", 0.5, 0.8333, 0.2547], ["H", 0.5, 0.3333, 0.2547], ["H", 0.6667, 0.6667, 0.2547], ["H", 0.8333, 0.0, 0.2547], ["H", 0.6667, 0.1667, 0.2547], ["H", 0.8333, 0.5, 0.2547], ["H", 0.0, 0.8333, 0.2547], ["H", 0.0, 0.3333, 0.2547], ["O", 0.2801, 0.739, 0.7747], ["O", 0.4989, 0.9986, 0.6286], ["O", 0.1932, 0.0409, 0.8154], ["P", 0.4858, 0.275, 0.7214], ["N", 0.9908, 0.4757, 0.7032], ["O", 0.8232, 0.6636, 0.9656], ["O", 0.5665, 0.6367, 0.8172], ["O", 0.5147, 0.1101, 0.8741], ["P", 0.7852, 0.4424, 0.8338], ["O", 0.4574, 0.7984, 0.6747], ["Sc", 0.4939, 0.3212, 0.9425], ["O", 0.1023, 0.1878, 0.8396], ["P", 0.6651, 0.0901, 0.9424], ["O", 0.1372, 0.3296, 0.964], ["P", 0.3328, 0.4846, 0.64], ["O", 0.9805, 0.5059, 0.9652], ["P", 0.9089, 0.9797, 0.7734], ["O", 0.7558, 0.7742, 0.8583], ["O", 0.1607, 0.2085, 0.9197], ["Sc", 0.5068, 0.175, 0.6522], ["O", 0.8385, 0.6785, 0.6285], ["N", 0.0348, 0.1421, 0.7833], ["O", 0.6864, 0.2224, 0.9254], ["O", 0.1377, 0.9539, 0.7032], ["O", 0.1611, 0.8287, 0.6288], ["O", 0.1466, 0.8432, 0.9629], ["Sc", 0.9607, 0.8311, 0.6542], ["O", 0.4041, 0.6477, 0.7211], ["O", 0.8757, 0.4707, 0.8067], ["O", 0.0742, 0.3704, 0.812], ["O", 0.8099, 0.3537, 0.8567], ["O", 0.575, 0.2169, 0.7369], ["Sc", 0.6708, 0.0823, 0.7446], ["P", 0.2428, 0.78, 0.8371], ["P", 0.9933, 0.8694, 0.7198], ["O", 0.2466, 0.6433, 0.8302], ["O", 0.6224, 0.3763, 0.8259], ["O", 0.4116, 0.7292, 0.9076], ["P", 0.4378, 0.1897, 0.8841], ["O", 0.1965, 0.3529, 0.6272], ["Sc", 0.3456, 0.4329, 0.7154], ["O", 0.4799, 0.9176, 0.7216], ["O", 0.8277, 0.1617, 0.6294], ["O", 0.6484, 0.3411, 0.967], ["Sc", 0.2197, 0.1194, 0.7725], ["Sc", 0.6442, 0.9763, 0.6532], ["O", 0.3504, 0.1184, 0.9116], ["P", 0.0541, 0.6454, 0.7041], ["O", 0.0931, 0.7474, 0.8249], ["Sc", 0.3257, 0.9897, 0.7205], ["O", 0.0031, 0.9929, 0.629], ["N", 0.2331, 0.7503, 0.7018], ["P", 0.3706, 0.896, 0.7829], ["P", 0.2914, 0.6368, 0.9289], ["O", 0.6657, 0.6534, 0.9231], ["N", 0.6811, 0.3335, 0.6318], ["P", 0.0112, 0.3847, 0.7303], ["Sc", 0.4626, 0.4187, 0.8302], ["P", 0.7826, 0.7549, 0.9439], ["Sc", 0.4928, 0.9058, 0.8851], ["O", 0.3245, 0.164, 0.9657], ["Sc", 0.8344, 0.3251, 0.6551], ["O", 0.6757, 0.1514, 0.6753], ["Sc", 0.9386, 0.8095, 0.8343], ["Sc", 0.0057, 0.6567, 0.9392], ["N", 0.0047, 0.9459, 0.7498], ["O", 0.5181, 0.5588, 0.8658], ["O", 0.6694, 0.8408, 0.6285], ["O", 0.5499, 0.3496, 0.8942], ["O", 0.5267, 0.0266, 0.9625], ["O", 0.3043, 0.9782, 0.7656], ["O", 0.4288, 0.1662, 0.6938], ["O", 0.2813, 0.3204, 0.8007], ["O", 0.4813, 0.4712, 0.9647], ["P", 0.116, 0.258, 0.8082], ["O", 0.2627, 0.4746, 0.9204], ["O", 0.1349, 0.3553, 0.7225], ["O", 0.8519, 0.5373, 0.9079], ["O", 0.8254, 0.5911, 0.8482], ["O", 0.0789, 0.9667, 0.8633], ["O", 0.5491, 0.4293, 0.7102], ["O", 0.01, 0.6778, 0.6743], ["O", 0.9236, 0.8365, 0.9264], ["O", 0.8742, 0.876, 0.7992], ["O", 0.875, 0.8343, 0.6978], ["O", 0.7952, 0.1351, 0.9638], ["O", 0.6467, 0.9806, 0.9197], ["O", 0.05, 0.4791, 0.757], ["P", 0.5961, 0.7049, 0.8475], ["Sc", 0.148, 0.026, 0.9391], ["N", 0.3413, 0.2115, 0.8585], ["O", 0.3248, 0.6237, 0.6282], ["O", 0.9947, 0.3116, 0.918], ["O", 0.1544, 0.6359, 0.9176], ["O", 0.3492, 0.1677, 0.6286], ["Sc", 0.1799, 0.685, 0.6506], ["P", 0.3963, 0.7681, 0.7055], ["P", 0.1325, 0.3251, 0.9305], ["O", 0.7784, 0.9774, 0.7599], ["O", 0.0188, 0.5034, 0.6301], ["O", 0.3581, 0.9116, 0.8166], ["O", 0.5478, 0.8143, 0.8527], ["N", 0.3396, 0.2384, 0.738], ["N", 0.328, 0.67, 0.9611], ["P", 0.1862, 0.0967, 0.8455], ["O", 0.7189, 0.8284, 0.9634], ["O", 0.5322, 0.9803, 0.7775], ["O", 0.8679, 0.2429, 0.7332], ["O", 0.2829, 0.8389, 0.867], ["Sc", 0.0913, 0.5582, 0.7974], ["Sc", 0.8503, 0.3569, 0.9002], ["Sc", 0.7068, 0.574, 0.8878], ["O", 0.473, 0.4988, 0.6275], ["O", 0.9942, 0.7139, 0.7273], ["O", 0.326, 0.4775, 0.672], ["O", 0.0152, 0.0238, 0.9671]]}, "definitions": "The barrier for holes is the channel's valence edge less the insulator's, and that for electrons is the insulator's conduction edge less the channel's. By our own rule, the glass's valence edge passes over one filled level for every 20 anions, which in oxides usually puts it 0.2 to 0.7 eV under the highest, and with nitrogen can put it further. Its conduction edge passes over up to as many empty levels that are spread over fewer than ten atoms.", "run_times": ["r²SCAN and HSE06 on the channel's crystal (8 atoms): 8 s on 16 vCPUs (Intel Xeon).", "melt, quench and vibrations of the glass with PET-MAD, 6 runs (110 atoms): 1,606 to 2,238 s each on 4 vCPUs (AMD EPYC).", "r²SCAN relaxation of the glass in the DFT code, 6 runs (110 atoms): 210 to 949 s each on 16 vCPUs (AMD EPYC).", "levels of the glass in the DFT code, once with HSE06 and twice with dielectric-dependent PBE0, 6 runs (110 atoms): 282 to 519 s each on 16 vCPUs (AMD EPYC, Intel Xeon).", "melt and quench of the insulator on the channel with PET-MAD, 10 runs (284 atoms): 813 to 2,156 s each on 16 vCPUs (AMD EPYC, Intel Xeon).", "r²SCAN relaxation of the stack in the DFT code, 10 runs (380 atoms): 261 to 883 s each on 16 vCPUs (AMD EPYC, Intel Xeon)."]}